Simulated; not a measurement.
{"formula": "CaLaNi2Pt6B2", "space_group": "Cmmm", "property": "relaxed structure and formation energy", "method": {"name": "r²SCAN", "program": "our DFT code", "known_error": "On magnetic metals in our tests, it missed measured formation enthalpies by 0.08 eV per atom and volumes by 2% on average. Its competing phases and elements may have used any of our builds. Put on one zero, their energies agreed within 0.13 meV per atom in nine of ten, but about one magnetic run in fifty ended in another state."}, "notes": ["A learned potential took the relaxation's first steps, and DFT finished it. No distortion of lower symmetry was looked for, except any that an order of spins or orbitals brings, so the crystal may be unstable against one.", "The values with spin–orbit coupling rest on a further run, with no atom moved and the spins started along c. All the others leave it out. In our tests on six compounds, our DFT code and VASP differed by 0.01 eV per atom on average in the coupling's effect on the formation energy.", "The hull is built from a list of measured and predicted phases of these elements, in the same method. Most of those were relaxed by a learned potential and then loosely by DFT, which in a few left the potential's cell as it was.", "In our tests the cohesive energies of 22 transition metals missed by 0.4 eV per atom on average, and a compound carries its elements' errors in proportion.", "The states at the Fermi level are averaged over about 0.1 eV.", "A label such as Pt1 counts that element's sites, in the structure's order.", "Our list of phases has no other structure of this formula, so none was compared.", "r²SCAN can give a metal moments that are too large, or that the real one lacks, and can choose the wrong order."], "structure": {"cell": {"a": 5.494, "b": 9.48, "c": 7.242}, "sites": [["Ca", "2a", 0, 0, 0], ["La", "2d", 0, 0, 0.5], ["Ni", "4i", 0, 0.3484, 0], ["Pt", "4l", 0, 0.5, 0.2949], ["Pt", "8m", 0.25, 0.25, 0.2819], ["B", "4j", 0, 0.3287, 0.5]], "relaxed_in": "r²SCAN", "before_relaxation": {"source": "a calculated one from the Open Quantum Materials Database", "space_group": "P6/mmm", "cell": {"a": 5.499, "c": 7.34}, "sites": [["Ca", "1a", 0, 0, 0], ["La", "1b", 0, 0, 0.5], ["Ni", "2c", "1/3", "2/3", 0], ["Pt", "6i", 0.5, 0, 0.2873], ["B", "2d", "1/3", "2/3", 0.5]]}}, "values": {"formation_energy_eV_per_atom": -0.671, "energy_above_hull_meV_per_atom": 109, "cohesive_energy_eV_per_atom": 5.82, "band_gap_eV": 0.0, "states_at_fermi_level_per_eV_per_atom": 0.45, "unenhanced_sommerfeld_coefficient_mJ_per_K2_per_mol_of_atoms": 1.05, "density_g_per_cm3": 13.11, "volume_Å3_per_atom": 15.72, "magnetic_order": "antiferromagnetic", "kind_of_order_is_decided_in_this_method": true, "net_moment_μB_per_formula_unit": 0.0, "formation_energy_with_spin_orbit_eV_per_atom": -0.653, "band_gap_with_spin_orbit_eV": 0.0, "states_at_fermi_level_with_spin_orbit_per_eV_per_atom": 0.49, "dimensions_of_bonding": 3, "is_polar": false, "nearest_neighbours_Å": {"Pt–B": 2.2, "Ni–Pt": 2.57, "Ca–Ni": 3.1, "La–B": 3.12}, "neighbours": {"Ca": "6 Ni (4 at 3.10 and 2 at 3.30 Å), 12 Pt (8 at 3.42 and 4 at 3.48 Å) and 2 La at 3.62 Å", "La": "6 B (2 at 3.12 and 4 at 3.19 Å), 12 Pt (4 at 3.12 and 8 at 3.16 Å) and 2 Ca at 3.62 Å", "Ni": "6 Pt (2 at 2.57 and 4 at 2.63 Å), 1 Ni at 2.87 Å and 3 Ca (2 at 3.10 and 1 at 3.30 Å)", "Pt1": "2 B at 2.20 Å (95° apart), 2 Ni at 2.57 Å, 5 Pt (4 at 2.74 and 1 at 2.97 Å), 2 La at 3.12 Å and 2 Ca at 3.48 Å", "Pt2": "2 B at 2.22 Å (89° apart), 2 Ni at 2.63 Å, 4 Pt (2 at 2.74 and 2 at 2.75 Å), 2 La at 3.16 Å and 2 Ca at 3.42 Å [1 more Pt at 3.16 Å]", "B": "6 Pt (2 at 2.20 and 4 at 2.22 Å) and 3 La (1 at 3.12 and 2 at 3.19 Å) [BPt₆La₃ tricapped trigonal prism]"}, "lowest_mixture_of_other_formulas": [{"formula": "CaLaPt8B2", "space_group": "P6/mmm", "share_of_atoms": 0.333, "formation_energy_eV_per_atom": -0.851, "structure_is_from": "OQMD"}, {"formula": "LaPt3B", "space_group": "P4mm", "share_of_atoms": 0.278, "formation_energy_eV_per_atom": -0.98, "structure_is_by_analogy": true}, {"formula": "Ni3B", "space_group": "Pnma", "share_of_atoms": 0.222, "formation_energy_eV_per_atom": -0.241, "structure_is_from": "the Materials Project"}, {"formula": "CaPt2", "space_group": "Fd-3m", "share_of_atoms": 0.167, "formation_energy_eV_per_atom": -1.024, "structure_is_from": "the Materials Project"}], "energy_above_that_mixture_meV_per_atom": 109}, "notes_on_the_results": {"notes": ["The crystal's relaxation began in space group P6/mmm with 12 atoms in the primitive cell, and didn't keep that symmetry.", "The formation energy is relative to fcc Ca, double hcp La, ferromagnetic fcc Ni, fcc Pt and α-rhombohedral B.", "Against the structure on which the magnetic orders were first compared, the lowest one's relaxation shifts atoms by up to 0.14 Å."]}, "run_times": {"relaxation_and_ground_state": ["The learned potential PET-OMat, first guess at the structure, which DFT may not use (12 atoms): 11 s on 4 vCPUs (AMD EPYC).", "Our DFT code, r²SCAN single point, 7 runs (12 atoms): from 15 s (245 k-points, light settings) to 42 s (245 k-points, spin-polarised, light settings) on 4 vCPUs (Intel Xeon), summing to 3.6 min.", "Our DFT code, r²SCAN single point, 9 runs (spin-polarised): from 14 s (24 atoms, 147 k-points, light settings) to 2.0 min (24 atoms, 350 k-points) on 16 vCPUs (Intel Xeon), summing to 6.3 min.", "Our DFT code, r²SCAN relaxation, 4 runs (spin-polarised): from 19 s (12 atoms, 567 k-points, 4 steps) to 87 s (24 atoms, 96 k-points, 7 steps) on 16 vCPUs (Intel Xeon), summing to 2.4 min.", "Our DFT code, r²SCAN single point (24 atoms, 147 k-points, spin-polarised, light settings): 32 s on 16 vCPUs (Intel Xeon).", "Our DFT code, r²SCAN single point with band energies (24 atoms, 350 k-points, bands at 135 k-points, spin-polarised): 3.2 min on 16 vCPUs (Intel Xeon).", "Our DFT code, r²SCAN single point with density of states (24 atoms, 64 k-points, 512-point k-mesh for the density of states, spin-polarised): 72 s on 16 vCPUs (Intel Xeon).", "Our DFT code, r²SCAN+SOC single point with density of states (24 atoms, 64 k-points, 512-point k-mesh for the density of states): 5.6 min on 16 vCPUs (Intel Xeon).", "Together these used 5.4 vCPU-hours."]}}